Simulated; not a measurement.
{"formula": "Cu4FeS4", "space_group": "I-42m", "property": "magnetic ground state among collinear orders", "method": {"name": "r²SCAN", "program": "dft", "known_error": "On metals of V to Ni other than oxides and halides in our tests, it told rightly whether a magnet has a net moment or is an antiferromagnet in 82 of 96, made strong magnets' net moments 14% too large on average, and gave moments to 13 of 22 that have no magnetic order. Its competing phases and elements may have used any of our builds. Put on one zero, their energies agreed within 0.13 meV per atom in nine of ten, but about one magnetic run in fifty ended in another state."}, "notes": ["The moments are spins alone, and a site's is that within a sphere whose radius is about 0.4 of its atom's shortest bond.", "A label such as Cu1 counts that element's sites, in the structure's order.", "The polarisation is averaged over about 0.1 eV.", "r²SCAN can give a metal moments that are too large, or that the real one lacks, and can choose the wrong order."], "caution": "Some of these results are doubtful; see the notes after them.", "values": {"magnetic_order": "ferromagnetic", "kind_of_order_is_decided_in_this_method": true, "net_moment_μB_per_formula_unit": 4.0, "magnetisation_T": 0.31, "site_moments_μB": {"Cu1": 0.05, "Cu2": 0.03, "Fe": 3.21, "S": 0.08}, "spin_polarisation_at_fermi_level_percent": 100, "whole_band_gap_of_the_insulating_spin_eV": 0.73, "list_of_orders": [{"order": "parallel spins", "energy_meV_per_magnetic_atom": 0}, {"order": "spins opposed in 1/4 of the Fe–Fe pairs at 5.33 Å and 1/4 at 6.48 Å", "energy_meV_per_magnetic_atom": 30}, {"order": "spins opposed in all of the Fe–Fe pairs at 5.33 Å and half at 6.48 Å", "energy_meV_per_magnetic_atom": 63}, {"order": "spins opposed in none of the Fe–Fe pairs at 5.33 Å and all at 6.48 Å", "energy_meV_per_magnetic_atom": 67}]}, "structure": {"cell": {"a": 5.333, "c": 10.53}, "sites": [["Cu", "4c", 0, 0.5, 0], ["Cu", "4e", 0, 0, 0.2538], ["Fe", "2a", 0, 0, 0], ["S", "8i", 0.247, 0.247, 0.1255]], "relaxed_in": "r²SCAN", "starting_structure": "a calculated one from the Alexandria database"}, "ground_state": {"method": "r²SCAN", "program": "dft", "energy_above_hull_meV_per_atom": 3}, "notes_on_the_results": {"notes": ["By their coarse meshes of k-points, the list's energies can be several meV off.", "This is the lowest state found from eight collinear starts. The list's distances and energies, per Fe, are from rougher runs with fewer k-points, on the structure relaxed from parallel spins. With the two compared states relaxed and with the full k-points, the best other state of short period (spins opposed in all of the pairs at 5.33 Å and half at 6.48 Å) lies 50 meV per Fe higher. An order that turns over less often, as with two layers up and two down, or unevenly, as with one spin in four, lies closer to parallel spins, at +32 meV per Fe with the full k-points, but isn't counted as the best other state. The list leaves out further states, from +74 up.", "The Fe ions lie on a symmetry axis and, by a rough count from the net moment, may have their d level partly filled. Uniform strains that split it led to no clearly lower state, but no run started from a Jahn–Teller distortion that alternates from ion to ion. So r²SCAN could have missed a gap that needs such a distortion, or an order of the orbitals or charges.", "It is a half-metal, with its gap in the minority spin."]}}